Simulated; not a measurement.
{"formula": "Sc4CuGaAl2", "space_group": "R-3m", "property": "orbital make-up of the electronic states", "method": {"name": "r²SCAN, with Löwdin's projections of the states", "program": "our DFT code", "known_error": "In our tests on 61 crystals, our DFT code and VASP agreed within 0.05 eV on a centre and 1 point on a share nine times in ten, but another choice of orbitals often changes a share by 10 to 60% of itself, and typically moves a centre by 0.1 eV, or by 0.3 for an early metal's d and 0.7 for a metal's p."}, "notes": ["Our DFT code projects the states on free atoms' orbitals, made orthogonal by Löwdin's method, and our own script averages over energy, so counts and shares are approximate.", "A shell's centre is the mean energy of the middle 80% of its filled states, over all its element's atoms, and its marks are the means around their 10% and 90% points. Its count includes its share of the bonds, so a formally empty shell has one too.", "Energies are from the Fermi level, and states are counted down to −12 eV, or −17 for Sc 3d, Ga 4s, Ga 4p and Al 3p. A shell may have gaps between its marks, so its centre is a mean and needn't be a level. Weight in a distant band can pull a mark far out, and the centre too.", "Densities of states are of both spins, and are converged to about 5%, except beside narrow peaks and in dips. Those at the Fermi level are averaged over about 0.1 eV, so beside a steep edge they take in its tail.", "The rest of the states lies in shells that aren't named, such as most elements' outer s, or in no orbital, as between the atoms. Most metals' empty p shells aren't projected on, so their neighbours' counts and shares take in part of that weight.", "The d shell of Sc is wide enough to take in part of the neighbours' states, so its weight in the filled states and at the Fermi level can be too high."], "structure": {"cell": {"a": 4.723, "c": 23.199}, "sites": [["Sc", "6c", 0, 0, 0.1233], ["Sc", "6c", 0, 0, 0.3735], ["Cu", "3a", 0, 0, 0], ["Ga", "3b", 0, 0, 0.5], ["Al", "6c", 0, 0, 0.2511]], "relaxed_in": "r²SCAN", "starting_structure": "a calculated one from the Alexandria database"}, "values": {"filled_shells": {"Sc 3d": {"electrons_per_atom": 1.9, "centre_eV": -1.8, "lower_mark_eV": -4.7, "upper_mark_eV": -0.2}, "Cu 3d": {"electrons_per_atom": 9.7, "centre_eV": -3.08, "lower_mark_eV": -3.4, "upper_mark_eV": -2.4}, "Ga 4s": {"electrons_per_atom": 1.2, "centre_eV": -6.75, "lower_mark_eV": -8.3, "upper_mark_eV": -3.6}, "Ga 4p": {"electrons_per_atom": 2.5, "centre_eV": -2.74, "lower_mark_eV": -5.8, "upper_mark_eV": -0.9}, "Al 3p": {"electrons_per_atom": 2.6, "centre_eV": -2.32, "lower_mark_eV": -5.2, "upper_mark_eV": -0.7}}, "states_at_the_fermi_level_per_eV_per_atom": 0.69, "mean_states_per_eV_per_atom_in_ranges_from_the_fermi_level": {"−1.5 to 0 eV": 0.57, "−0.3 to 0 eV": 0.59, "0 to 0.3 eV": 0.63, "0 to 1.5 eV": 0.91}, "shares_at_the_fermi_level_percent": {"Sc 3d": 73, "Al 3p": 9, "Cu 3d": 6, "Ga 4p": 5, "the rest": 7}, "states_at_the_fermi_level_per_eV_per_atom_of_its_element": {"Sc 3d": 1.01, "Cu 3d": 0.33, "Ga 4s": 0.023, "Ga 4p": 0.28, "Al 3p": 0.24}}, "ground_state": {"method": "r²SCAN", "program": "our DFT code", "energy_above_hull_meV_per_atom": 73, "magnetic_order": "none"}, "notes_on_the_results": {"notes": ["Within 1.5 eV of the Fermi level the density of states, per eV and atom and averaged over about 0.1 eV, is highest (1.48) at the upper end of that range. Within 1.5 eV of the Fermi level it is lowest (0.45) at the lower end of that range."]}, "run_times": {"this_property": ["Our DFT code, r²SCAN single point with density of states (8 atoms, 9×9×9 k-mesh, 16×16×16 k-mesh for the density of states): 24 s on 16 vCPUs (AMD EPYC)."]}}